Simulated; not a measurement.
{"formula": "CrIrBr6", "space_group": "C2", "property": "electric field gradients and quadrupole couplings", "method": {"name": "r²SCAN+U+rVV10 (U = 1 eV on Cr)", "program": "dft", "known_error": "These runs use the DFT code's usual PAW data, as the ground state did."}, "notes": ["The gradients are for atoms at rest. Vzz is the tensor's principal value of largest size. A coupling is the size of eQVzz/h, for the isotope's tabulated quadrupole moment Q (Stone, IAEA, INDC(NDS)-0833, 2021). A site's number counts its element's sites in the structure's order.", "Spin–orbit coupling is left out, which can move the gradients at and beside Ir. In our tests it moved some heavy elements' by next to nothing, and Bi's in Bi₂Se₃ by over half.", "The gradients are those of the magnetic state, whose order, uneven filling of the orbitals or slight distortion can give a site a gradient or an asymmetry that the structure's symmetry forbids. Where it makes a site's atoms differ, the largest is given. An NQR line leaves out the hyperfine field of that order, which would split it.", "The remaining notes are on the crystal's structure and ground state.", "In our tests on five chlorides and bromides, the gap in r²SCAN with a U was up to 1.5 eV too narrow.", "r²SCAN+U+rVV10 can choose the wrong magnetic order, or give one to a crystal that really has none."], "caution": "The crystal's structure or ground state is in some doubt; see the notes after the results.", "values": {"sites": {"Cr": {"Vzz_1e21_V_per_m2": 0.55, "asymmetry": 0.05, "isotope": "53Cr", "quadrupole_coupling_size_MHz": 1.98, "highest_NQR_line_MHz": 0.99}, "Ir": {"Vzz_1e21_V_per_m2": 0.96, "asymmetry": 0.44, "Vzz_axis": "at 50° to its shortest bond (to Br)", "isotope": "191Ir", "quadrupole_coupling_size_MHz": 18.9, "highest_NQR_line_MHz": 9.75}, "Br1": {"Vzz_1e21_V_per_m2": -36.7, "asymmetry": 0.68, "isotope": "79Br", "quadrupole_coupling_size_MHz": 274, "highest_NQR_line_MHz": 147}, "Br2": {"Vzz_1e21_V_per_m2": -37.2, "asymmetry": 0.67, "isotope": "79Br", "quadrupole_coupling_size_MHz": 278, "highest_NQR_line_MHz": 149}, "Br3": {"Vzz_1e21_V_per_m2": -37.1, "asymmetry": 0.68, "isotope": "79Br", "quadrupole_coupling_size_MHz": 277, "highest_NQR_line_MHz": 149}}}, "structure": {"cell": {"a": 6.315, "b": 10.933, "c": 6.427, "beta": 108.22}, "sites": [["Cr", "2a", 0, 0, 0], ["Ir", "2a", 0, 0.6668, 0], ["Br", "4c", 0.2245, 0.8321, 0.2354], ["Br", "4c", 0.2496, 0.6594, 0.767], ["Br", "4c", 0.2534, 0.0085, 0.7669]], "relaxed_in": "r²SCAN+U+rVV10 (U = 1 eV on Cr)", "starting_structure": "a calculated one from the Open Quantum Materials Database"}, "ground_state": {"method": "r²SCAN+U+rVV10", "program": "dft", "energy_above_hull_meV_per_atom": 7, "magnetic_order": "ferromagnetic", "kind_of_order_is_decided_in_this_method": false}, "notes_on_the_results": {"notes": ["By Löwdin's projections in the DFT code, Ir's d orbitals hold 7.81 electrons, and dxy + dx²−y² − (dxz + dyz)/2 − dz² is +0.01, with z along the axis of Vzz. These counts move charge from anions to cations, so they compare only between sites with like neighbours, and to about 0.03 electron. A positive imbalance makes Vzz more positive, but uneven p orbitals, which aren't counted, often outweigh it.", "The gradient at Ir is less sure than the known error says.", "The remaining notes are on the crystal's structure and ground state.", "The magnetic order is undecided, since the lowest states are too close to rank with confidence.", "The gap depends on the order: in r²SCAN+U+rVV10 and on the same k-points, another state, with opposed spins and no net moment, has a gap that is 0.14 eV wider."]}, "run_times": {"this_property": ["r²SCAN+U+rVV10 single point with electric field gradients (8 atoms, 192 k-points, spin-polarised): 58 s on 4 vCPUs (Intel Xeon).", "r²SCAN+U+rVV10 single point (8 atoms, 192 k-points, spin-polarised): 51 s on 16 vCPUs (Intel Xeon).", "Together these used 17 vCPU-minutes."]}}